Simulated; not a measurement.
{"formula": "Co2Ge3S3", "space_group": "R-3", "property": "relaxed structure and formation energy", "method": {"name": "r²SCAN", "program": "dft", "known_error": "On compounds other than oxides and halides in our tests, it missed measured formation enthalpies by 0.06 eV per atom and volumes by 1.6% on average. Its competing phases and elements may have used any of our builds. Put on one zero, their energies agreed within 0.13 meV per atom in nine of ten, but about one magnetic run in fifty ended in another state."}, "notes": ["A learned potential took the relaxation's first steps, and DFT finished it. No distortion of lower symmetry was looked for, except any that an order of spins or orbitals brings, so the crystal may be unstable against one.", "The hull is built from a list of measured and predicted phases of these elements, in the same method. Most of those were relaxed by a learned potential and then loosely by DFT, which in a few left the potential's cell as it was.", "In our tests the cohesive energies of 22 transition metals missed by 0.4 eV per atom on average, and a compound carries its elements' errors in proportion.", "A label such as Co1 counts that element's sites, in the structure's order."], "values": {"formation_energy_eV_per_atom": -0.415, "energy_above_hull_meV_per_atom": 0, "cohesive_energy_eV_per_atom": 4.16, "band_gap_eV": 0.75, "gap_is_direct": false, "least_direct_gap_eV": 0.91, "density_g_per_cm3": 5.6, "volume_Å3_per_atom": 16.0, "magnetic_order": "none", "dimensions_of_bonding": 3, "is_polar": false, "nearest_neighbours_Å": {"Co–S": 2.23, "Co–Ge": 2.29}, "neighbours": {"Co1": "3 S at 2.24 Å and 3 Ge at 2.31 Å", "Co2": "3 S (1 at 2.23, 1 at 2.26 and 1 at 2.27 Å) and 3 Ge (1 at 2.29, 1 at 2.30 and 1 at 2.32 Å)", "Ge1": "2 Co at 2.30 and 2.31 Å and 2 S at 2.38 and 2.56 Å [2 more S at 3.05 to 3.13 Å]", "Ge2": "2 Co at 2.29 and 2.32 Å and 2 S at 2.37 and 2.56 Å [2 more S at 3.06 to 3.13 Å]", "S1": "2 Co at 2.24 and 2.27 Å and 2 Ge at 2.37 and 2.56 Å", "S2": "2 Co at 2.23 and 2.26 Å and 2 Ge at 2.38 and 2.56 Å"}, "shortest_distances_of_other_pairs_Å": {"Ge–Ge": 3.09, "Co–Co": 3.91}, "lowest_mixture_of_other_formulas": [{"formula": "CoGeS", "space_group": "P2_1/c", "share_of_atoms": 0.75, "formation_energy_eV_per_atom": -0.357, "structure_is_from": "Alexandria"}, {"formula": "GeS2", "space_group": "P2_1/c", "share_of_atoms": 0.188, "formation_energy_eV_per_atom": -0.402, "structure_is_from": "the Materials Project"}, {"formula": "Ge", "share_of_atoms": 0.062}], "energy_above_that_mixture_meV_per_atom": -72}, "measured": ["Measured on Co2Ge3S3 (R3): density 5.54 g/cm³ (directly measured density).", "Measured on CoGe1.5S1.5 (alloy, skutterudite-type, ordered anions, R3): density 5.57 g/cm³ (298 K, X-ray density)."], "structure": {"cell": {"a": 11.304, "c": 13.877}, "sites": [["Co", "6c", 0, 0, 0.2447], ["Co", "18f", 0.0004, 0.4981, 0.7563], ["Ge", "18f", 0.0109, 0.8376, 0.3396], ["Ge", "18f", 0.0602, 0.4557, 0.6057], ["S", "18f", 0.0189, 0.8381, 0.8345], ["S", "18f", 0.0538, 0.4529, 0.1002]], "relaxed_in": "r²SCAN", "before_relaxation": {"source": "a calculated one from the Materials Project", "space_group": "R-3", "cell": {"a": 11.301, "c": 13.871}, "sites": [["Co", "6c", 0, 0, 0.2441], ["Co", "18f", 0.0001, 0.4978, 0.7562], ["Ge", "18f", 0.011, 0.8376, 0.3391], ["Ge", "18f", 0.0599, 0.4554, 0.6056], ["S", "18f", 0.0189, 0.838, 0.8349], ["S", "18f", 0.0541, 0.4533, 0.1001]]}}, "notes_on_the_results": {"notes": ["Through its 3 S, each Co shares corners with 3 Co (Co–S–Co 120 to 121°). That count leaves out Ge.", "The formation energy is relative to ferromagnetic fcc Co (lower in r²SCAN than its usual form), diamond Ge and orthorhombic S₈.", "Learned potentials relaxed some other structures of this formula and put them higher, and DFT didn't calculate them. The nearest is in space group C2/m, and is estimated to lie about 290 meV per atom higher.", "The relaxed crystal is itself among the listed phases, one from the Materials Project, and the Materials Project or the COD lists a sample in its space group.", "No moments survive from a start with parallel spins.", "The band gap is indirect, from Γ to a point near k = (0.22, 0.15, 0.51). The least direct gap lies at Γ. Here k is in the reciprocal axes of the conventional cell.", "At its size, the gap in r²SCAN is typically 20 to 40% too narrow, by our tests, and can be under half the real one."]}, "run_times": {"relaxation_and_ground_state": ["The learned potential PET-OMat, first guess at the structure, which DFT may not use (32 atoms): 8 s on 4 vCPUs (Intel Xeon).", "r²SCAN single point, 3 runs (32 atoms): from 16 s (81 k-points) to 34 s (128 k-points) on 4 vCPUs, summing to 78 s.", "r²SCAN relaxation (32 atoms, 54 k-points, 5 steps): 14 s on 16 vCPUs (AMD EPYC).", "r²SCAN single point with band energies, 2 runs (32 atoms, 54 k-points): 51 s (bands at 18 k-points) and 3.5 min (bands at 63 k-points) on 4 vCPUs.", "Together these used 27 vCPU-minutes."]}}